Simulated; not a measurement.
{"formula": "LaY2Bi2", "space_group": "P4/mbm", "property": "a calculation that gave no result", "of": {"calculation": "magnetocrystalline anisotropy", "settings": {"functional": "r2SCAN", "self-consistent": false}}, "method": {"name": "magnetocrystalline anisotropy, for the crystal as relaxed in r²SCAN+rVV10", "program": "dft"}, "notes": ["The remaining notes are on the crystal's structure and ground state.", "r²SCAN+rVV10 can give a metal moments that are too large, or that the real one lacks, and can choose the wrong order."], "caution": "The crystal's structure or ground state is in some doubt; see the notes after the results.", "structure": {"cell": {"a": 8.634, "c": 4.144}, "sites": [["La", "2a", 0, 0, 0], ["Y", "4h", 0.1501, 0.6501, 0.5], ["Bi", "4g", 0.3518, 0.8518, 0]], "relaxed_in": "r²SCAN+rVV10", "starting_structure": "a calculated one from the Alexandria database"}, "ground_state": {"method": "r²SCAN+rVV10", "program": "dft", "energy_above_hull_meV_per_atom": 79, "magnetic_order": "antiferromagnetic", "kind_of_order_is_decided_in_this_method": false}, "notes_on_the_results": {"notes": ["The anisotropy is not settled, since the spins' response to spin–orbit coupling could not be solved.", "The remaining notes are on the crystal's structure and ground state.", "The magnetic order is undecided, since the lowest states are too close to rank with confidence."]}, "run_times": {"this_calculation": ["r²SCAN single point with force-theorem magnetic anisotropy, stopped by an error (20 atoms, 5×5×5 k-mesh, spin-polarised): 1.8 min on 16 vCPUs (AMD EPYC)."]}}